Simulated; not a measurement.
{"formula": "BiScIn2O6", "space_group": "R3", "property": "lattice thermal conductivity", "of": {"temperature_K": 300}, "method": {"name": "the phonons' Boltzmann equation with three-phonon, four-phonon and isotope scattering, and wave-like tunnelling between branches, on forces from r²SCAN", "program": "The DFT code, phono3py 4.13 and FourPhonon 1.3, with our own scripts for the force constants", "known_error": "In our test of r²SCAN near 300 K on 44 crystals that are bonded in three dimensions, it lay typically 13% above single crystals' measured values and 50% above polycrystals', and one in ten was off by a factor of 2."}, "notes": ["The crystal is taken as perfectly ordered, and any mixing of its elements on one kind of site, as in a solid solution, would usually lower the conductivity, and greatly if their masses differ widely.", "The conductivity is a mean over directions, for the perfect lattice as it is at 0 K, whether or not that survives to this temperature.", "The force constants were fitted to the forces in 142 randomly displaced supercells, with Born charges found by perturbation theory with r²SCAN.", "The strongest bonds set the cubic forces' share, which says little of a loosely held atom.", "The carriers' medians are weighted by the heat that each mode carries, and that of the free path needn't be the product of the other two. These medians follow whichever modes still carry the heat, so more scattering can raise them.", "Branches are counted from the lowest at each wavevector.", "The phonons' mesh has 1,089 wavevectors, and a listed mode's share of the heat is that of all its equivalent wavevectors together. The modes nearest Γ also stand for the longer waves that the mesh misses, so their shares, and those of the lowest frequencies, depend on the mesh.", "Tunnelling between branches is in the conductivity, and is left out of the shares of the heat and of the medians.", "An element's sites are numbered in the order in which the structure lists them.", "Wavevectors q are in the reciprocal axes of the conventional cell.", "The vibrations are calculated without spin–orbit coupling, which can shift them with such heavy atoms.", "The remaining notes are on the crystal's structure and ground state.", "With spin–orbit coupling a gap in r²SCAN is usually too narrow, so it needn't be nearer the real one than the gap without."], "values": {"conductivity_W_per_m_K": 4.3, "conductivity_by_axis_W_per_m_K": {"a": 4.4, "b": 4.4, "c": 4.1}, "isotopically_pure_conductivity_W_per_m_K": 4.3, "conductivity_in_100_nm_grains_W_per_m_K": 2.6, "conductivity_by_axis_within_one_100_nm_grain_W_per_m_K": {"a": 2.7, "b": 2.7, "c": 2.5}, "frequency_below_which_heat_is_carried_in_100_nm_grains_cm-1": {"50%": 57, "90%": 212}, "percent_of_heat_by_the_lowest_three_branches_in_100_nm_grains": 75, "lattice_thermal_diffusivity_mm2_per_s": 1.7, "isochoric_heat_capacity_MJ_per_m3_K": 2.56, "heat_carriers": {"median_free_path_nm": 69, "median_speed_km_per_s": 2.6, "median_lifetime_ps": 22, "percent_of_heat_capacity_that_carries_half_the_heat": 0.36}, "frequency_below_which_heat_is_carried_cm-1": {"50%": 41, "90%": 144}, "percent_of_heat_by_frequency_cm-1": {"0 to 25": 13, "25 to 50": 43, "50 to 75": 25, "75 to 100": 3, "100 to 125": 2, "125 to 150": 3, "150 to 175": 2, "175 to 200": 1, "200 to 225": 1, "225 to 250": 1, "over 250": 4}, "percent_of_heat_by_branch": {"1": 23, "2": 35, "3": 27, "4": 1, "5": 1, "6": 2, "7 to 30": 10}, "modes_that_carry_the_most_heat": [{"branch": 3, "at": "q = (1/11, 0, 0)", "equivalent_wavevectors": 6, "frequency_cm-1": 37, "speed_km_per_s": 5.8, "lifetime_ps": 36, "percent_of_heat": 8.6}, {"branch": 1, "at": "q = (1/11, 0, 0)", "equivalent_wavevectors": 6, "frequency_cm-1": 17, "speed_km_per_s": 2.7, "lifetime_ps": 97, "percent_of_heat": 5.0}, {"branch": 2, "at": "q = (1/11, 0, 0)", "equivalent_wavevectors": 6, "frequency_cm-1": 19, "speed_km_per_s": 2.9, "lifetime_ps": 76, "percent_of_heat": 4.6}, {"branch": 2, "at": "q = (0, 1/11, 1/3)", "equivalent_wavevectors": 6, "frequency_cm-1": 29, "speed_km_per_s": 2.9, "lifetime_ps": 72, "percent_of_heat": 4.4}, {"branch": 1, "at": "q = (0, 1/11, 1/3)", "equivalent_wavevectors": 6, "frequency_cm-1": 26, "speed_km_per_s": 2.6, "lifetime_ps": 72, "percent_of_heat": 3.6}, {"branch": 3, "at": "q = (0, 0, 1/3)", "equivalent_wavevectors": 2, "frequency_cm-1": 37, "speed_km_per_s": 4.7, "lifetime_ps": 48, "percent_of_heat": 3.5}, {"branch": 2, "at": "q = (1/11, 0, 1/3)", "equivalent_wavevectors": 6, "frequency_cm-1": 27, "speed_km_per_s": 2.6, "lifetime_ps": 67, "percent_of_heat": 3.4}, {"branch": 3, "at": "q = (1/11, 0, 1/3)", "equivalent_wavevectors": 6, "frequency_cm-1": 53, "speed_km_per_s": 5.1, "lifetime_ps": 18, "percent_of_heat": 3.3}], "heat_capacity_weighted_anharmonic_linewidth_percent_of_frequency": 3.1, "cubic_forces_at_classical_thermal_displacements_percent_of_harmonic": 16, "four_phonon_percent_of_heat_carrying_phonons_scattering": 7, "tunnelling_percent_of_conductivity": 10}, "structure": {"cell": {"a": 5.605, "c": 14.685}, "sites": [["Bi", "3a", 0, 0, 0], ["Sc", "3a", 0, 0, 0.4883], ["In", "3a", 0, 0, 0.2759], ["In", "3a", 0, 0, 0.7814], ["O", "9b", 0.0265, 0.6689, 0.5479], ["O", "9b", 0.0344, 0.2954, 0.3859]], "relaxed_in": "r²SCAN", "starting_structure": "a calculated one from the Alexandria database"}, "ground_state": {"method": "r²SCAN", "program": "dft", "energy_above_hull_meV_per_atom": 78, "magnetic_order": "none"}, "notes_on_the_results": {"notes": ["The conductivity would be 7% higher without four-phonon scattering, and unchanged in the relaxation-time approximation.", "Our own correction for the longest sound waves, which phono3py's mesh samples poorly, gives 16% of the conductivity.", "The grains' walls are taken to scatter every phonon. The conductivity in grains includes 0.42 W/(m K) of tunnelling, which was calculated again with the walls' scattering added to the modes' widths. The values by axis within one grain include tunnelling.", "Tunnelling isn't calculated again for the mean values without four-phonon scattering and with one isotope of each element, but is held at 0.42 W/(m K).", "By the fitted force constants, the lowest optical mode at Γ is 113 cm⁻¹, moving the atoms mostly along c, with 49% of its kinetic energy on Bi and 39% on In (39% on In1); and the lowest mode of the waves that double the cell, at q = (0, 1/2, 1), is 61 cm⁻¹, with 65% of its kinetic energy on Bi and 24% on In (16% on In2). A mode can be low because its atoms are heavy, so these shares needn't show which atom is held most loosely.", "A separate calculation of its harmonic spectrum, by frozen waves, found no imaginary mode at its own wavevectors.", "The remaining notes are on the crystal's structure and ground state.", "Without spin–orbit coupling, a wide gap in r²SCAN of an oxide of Bi is typically within about 10% of the measured edge of absorption."]}, "run_times": {"this_property": ["Drawing of randomly displaced supercells: 2 s on 4 vCPUs (AMD EPYC).", "r²SCAN single point, 116 runs: from 8 s (30 atoms, 9 k-points) to 60 s (40 atoms, 12 k-points) on 4 vCPUs, summing to 57 min.", "r²SCAN single point, 30 runs (50 atoms): from 6 s to 17 s (both of those: 9 k-points) on 16 vCPUs, summing to 4.2 min.", "r²SCAN DFPT permittivity and Born charges with their ground state (10 atoms, 4×4×4 k-mesh, further k-points of its own for the field's response): 7 s on 16 vCPUs (AMD EPYC).", "phono3py and FourPhonon, phonon Boltzmann transport with three-phonon scattering and randomly sampled four-phonon processes, after a fit of force constants to given forces (10 atoms, 1,089 three-phonon q-points): 4.0 min on 16 vCPUs (Intel Xeon).", "Together these used 6.1 vCPU-hours."]}}